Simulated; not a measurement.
{"material": "amorphous SiO₂/largely crystalline HfO₂ with an oxide layer of 75% Zr and 25% Hg", "family": "dipole layers between amorphous silica and largely crystalline hafnia", "design": {"dopant": "Zr", "codopant": "Hg", "share": 25}, "added_cations_1e14_per_cm2": {"Hg": 1.81, "Zr": 5.44}, "method": "Learned potentials made this structure. NEP89 quenched the two films, and PET-MAD relaxed them, and then, with every mass set to 25 u, melted the middle of the stack at 5000 K, held it at 3200 K for 4.5 ps, cooled it to 1400 K in 9 ps and then to 100 K, and relaxed it. r²SCAN at 500 eV (PAW, Γ point, dipole correction) then relaxed it for up to 12 steps, towards 0.12 eV/Å. Atoms tagged 0 stayed where the potentials put them, and those tagged 2 moved as one body. The undoped stacks' and crystalline oxides' values were calculated beforehand in the DFT code, with the same PAW files. A threshold shift is the vacuum step of a blank, which is the same stack with a layer of HfO₂, less this stack's.", "check_against_measurements": "This method missed its check: for six elements, differences between mean shifts were 0.32 V off, where 0.25 was allowed and predicting no change gives 0.44. That supports a large change's direction, and not its size. The other quantities are unchecked. No measured shift was compared for Hg. No measured shift was compared for Zr.", "limits": "There is no silicon channel, gate metal or fixed charge, and the layer was put at the interface by hand. The potentials have no explicit long-range electrostatics. PET-MAD's energies favour large dipoles more than r²SCAN's do, so it probably exaggerates differences between layers. The slab's free faces can set its gap. The melt's height is fixed by an assumed volume for each oxide, which the added thickness mostly repeats.", "note": "This is one small glass. Its step scatters from glass to glass by 0.6 to 1.2 V, depending on the layer, so only the mean of many is a prediction. A state's shares are as the DFT code divides it among the atoms, and another division would give other shares.", "zero_of_the_shifts": "The blank only adds HfO₂ to HfO₂, which should shift nothing, yet its vacuum step lies 0.26 ± 0.05 V from that of the stack with no layer, for an unknown cause. So the zero of these shifts is unsure by about that much, and those from the blank were mostly more negative than the measured ones.", "threshold_shift_of_all_cells_V": {"mean": -0.465, "standard_error": 0.078, "cells": 104, "mean_from_the_stack_with_no_layer": -0.166}, "r2SCAN": {"vacuum_step_hafnia_less_silica_eV": -1.914, "slab_gap_eV": 2.667, "highest_filled_state_shares": {"O": 0.93, "Si": 0.0, "Hf": 0.04, "Zr": 0.02, "Hg": 0.01}, "lowest_empty_state_shares": {"O": 0.48, "Si": 0.0, "Hf": 0.04, "Zr": 0.03, "Hg": 0.46}, "threshold_shift_V": 0.123, "largest_force_left_eV_per_angstrom": 1.919, "dopants": {"Hg": {"effective_coordination_number": 2.15, "oxygen_bond_angstrom": 2.061, "share_of_its_oxygens_on_Si": 0.0, "share_of_its_oxygens_on_Hf": 1.0}, "Zr": {"effective_coordination_number": 5.07, "oxygen_bond_angstrom": 2.062, "share_of_its_oxygens_on_Si": 0.23, "share_of_its_oxygens_on_Hf": 0.73}}, "Si_O_Si_bridges": 43, "oxygens_on_one_Si": 10, "O_O_bonds": 0}, "structure_from_the_learned_potentials": {"cell_angstrom": [10.5, 10.5, 29.0], "elements": "O O Si O Si O Si O O O O Si O Si O O Si O O O O O O Si O O O O Si O O O Si Si Si O O Si O O Si O Si O O Si Si O O Si O Si Si O Si Si O O O O O O O O O O O Si O O Si Si Hf O O Hf O Hf Hf O O O O O O Hf O Hf O O O O O Hf Hf O Hf Hf O O Hf Hf O O Hf Hf Hf O O Hf O Hf O O O O O O Hf Hf O O O Hf O Hf O O O O O O O O O O O O Hf O O O Hf Hf O O O Zr O O Hg Zr Zr O Hg Zr O O O O O Zr O Zr O O", "tags": "1110001100010010101011111100111101111010010011000101000010111001101101012222221122122222112122221221112112112121112222121212112111211111211211211111111111111111111111", "positions_angstrom": [[7.293, 2.852, 10.349], [3.391, 5.437, 9.864], [0.484, 6.114, 10.72], [10.055, 2.446, 8.973], [4.059, 4.326, 6.023], [10.076, 6.903, 7.815], [3.195, 6.018, 11.351], [8.341, 2.036, 12.673], [9.13, 8.247, 5.936], [6.52, 6.773, 7.778], [8.006, 0.011, 5.868], [4.316, 8.784, 10.646], [5.602, 4.932, 5.957], [1.937, 6.441, 5.715], [1.237, 7.198, 9.736], [5.473, 0.71, 6.606], [5.883, 5.156, 12.106], [7.048, 4.171, 8.01], [6.521, 6.262, 13.082], [9.766, 10.467, 7.721], [9.227, 0.488, 10.233], [5.601, 8.117, 9.932], [3.597, 9.591, 9.422], [2.896, 0.565, 9.38], [4.88, 3.347, 9.346], [9.63, 6.57, 11.489], [3.003, 5.303, 5.177], [2.064, 6.485, 7.341], [0.19, 10.345, 10.67], [6.392, 3.741, 12.685], [2.097, 3.229, 9.322], [4.258, 5.25, 12.296], [3.913, 1.186, 6.45], [8.915, 8.02, 11.164], [6.406, 3.908, 9.506], [4.472, 9.782, 11.913], [1.653, 5.766, 11.812], [9.46, 9.825, 6.231], [6.302, 5.221, 10.512], [7.665, 1.368, 8.063], [1.809, 9.397, 5.973], [8.09, 7.808, 9.769], [6.841, 5.403, 6.955], [6.835, 9.361, 7.982], [8.136, 8.708, 12.385], [0.556, 3.325, 9.876], [6.793, 7.977, 8.837], [0.389, 10.054, 5.448], [3.007, 0.001, 5.74], [4.297, 0.907, 12.064], [3.948, 2.685, 5.731], [3.448, 4.072, 9.033], [1.074, 7.456, 8.176], [0.328, 6.162, 5.41], [9.141, 1.09, 8.738], [9.542, 6.713, 6.288], [0.722, 0.284, 12.097], [3.537, 4.511, 7.504], [3.494, 1.338, 10.686], [5.856, 1.343, 11.951], [0.108, 4.874, 9.76], [3.166, 1.264, 7.895], [1.465, 8.93, 7.536], [0.479, 2.942, 11.421], [3.478, 7.588, 11.321], [2.218, 7.992, 5.211], [3.342, 6.247, 17.828], [7.014, 2.443, 11.918], [8.254, 5.712, 6.175], [4.454, 6.176, 15.637], [6.946, 0.243, 7.112], [3.248, 7.097, 16.393], [9.891, 8.736, 23.385], [2.887, 2.239, 21.816], [8.136, 4.643, 23.812], [8.139, 0.829, 22.297], [9.885, 2.241, 21.814], [4.638, 0.829, 22.3], [5.501, 9.709, 16.533], [6.192, 6.016, 18.119], [2.887, 7.487, 21.8], [1.139, 9.881, 23.817], [7.521, 5.148, 16.039], [8.142, 9.885, 23.818], [9.889, 4.96, 21.997], [6.389, 8.738, 23.389], [6.387, 10.214, 22.008], [1.14, 6.074, 22.28], [6.738, 0.892, 17.807], [1.06, 0.958, 20.165], [4.635, 9.884, 23.823], [8.083, 6.119, 20.031], [9.894, 7.487, 21.797], [2.889, 3.492, 23.398], [6.388, 3.496, 23.393], [8.136, 2.199, 23.769], [2.958, 2.317, 19.723], [9.887, 3.493, 23.396], [9.89, 10.214, 22.001], [6.677, 0.25, 15.069], [6.39, 6.365, 15.037], [8.015, 4.904, 18.063], [4.64, 2.197, 23.773], [8.056, 0.937, 20.111], [6.444, 7.394, 19.571], [1.139, 0.828, 22.296], [9.999, 2.524, 19.595], [1.019, 6.367, 20.139], [1.138, 7.438, 23.756], [9.747, 7.364, 19.66], [1.139, 4.637, 23.813], [10.242, 1.034, 15.977], [4.453, 0.899, 16.178], [9.392, 6.6, 17.791], [6.389, 4.96, 21.992], [8.141, 7.445, 23.751], [6.384, 2.24, 21.813], [2.89, 4.957, 21.999], [4.713, 4.552, 17.253], [8.139, 6.078, 22.278], [2.895, 3.962, 16.293], [4.64, 4.641, 23.814], [1.602, 1.563, 16.789], [2.888, 8.736, 23.388], [2.428, 8.761, 18.987], [8.3, 10.073, 18.498], [1.134, 2.194, 23.77], [8.102, 3.481, 19.707], [9.877, 1.035, 18.146], [8.725, 9.664, 16.547], [6.391, 7.49, 21.799], [3.179, 0.82, 18.539], [3.865, 8.583, 16.426], [4.682, 6.611, 20.234], [0.841, 9.74, 16.383], [10.254, 8.954, 18.597], [4.642, 7.444, 23.751], [6.277, 8.927, 18.265], [6.489, 2.176, 19.523], [2.888, 10.212, 22.004], [1.257, 3.437, 19.595], [4.807, 1.335, 20.289], [4.639, 6.076, 22.279], [2.821, 7.058, 19.625], [9.183, 7.692, 14.874], [3.612, 1.478, 13.409], [4.197, 3.682, 18.959], [10.309, 8.018, 16.44], [5.109, 3.354, 15.581], [9.604, 0.19, 14.23], [1.015, 4.19, 16.992], [1.467, 10.444, 18.289], [3.129, 2.099, 15.344], [0.904, 2.162, 14.559], [10.093, 5.033, 14.283], [6.682, 2.078, 16.013], [1.305, 0.301, 9.578], [6.476, 8.278, 15.361], [1.67, 7.065, 16.026], [6.481, 3.406, 17.78], [8.615, 2.264, 15.852], [8.127, 9.361, 14.336], [10.263, 8.82, 10.75], [10.325, 1.821, 12.927], [9.767, 3.877, 17.943], [8.132, 8.631, 19.923]]}, "structure_after_r2SCAN": {"cell_angstrom": [10.5, 10.5, 29.0], "elements": "O O Si O Si O Si O O O O Si O Si O O Si O O O O O O Si O O O O Si O O O Si Si Si O O Si O O Si O Si O O Si Si O O Si O Si Si O Si Si O O O O O O O O O O O Si O O Si Si Hf O O Hf O Hf Hf O O O O O O Hf O Hf O O O O O Hf Hf O Hf Hf O O Hf Hf O O Hf Hf Hf O O Hf O Hf O O O O O O Hf Hf O O O Hf O Hf O O O O O O O O O O O O Hf O O O Hf Hf O O O Zr O O Hg Zr Zr O Hg Zr O O O O O Zr O Zr O O", "tags": "1110001100010010101011111100111101111010010011000101000010111001101101012222221122122222112122221221112112112121112222121212112111211111211211211111111111111111111111", "positions_angstrom": [[7.338, 2.839, 10.342], [3.479, 5.407, 9.871], [0.566, 6.062, 10.692], [10.055, 2.446, 8.973], [4.059, 4.326, 6.023], [10.076, 6.903, 7.815], [3.238, 6.002, 11.337], [8.328, 2.051, 12.732], [9.13, 8.247, 5.936], [6.52, 6.773, 7.778], [8.006, 0.011, 5.868], [4.314, 8.744, 10.621], [5.602, 4.932, 5.957], [1.937, 6.441, 5.715], [1.318, 7.143, 9.722], [5.473, 0.71, 6.606], [5.931, 5.12, 12.064], [7.048, 4.171, 8.01], [6.716, 6.119, 13.064], [9.766, 10.467, 7.721], [9.286, 0.53, 10.27], [5.615, 8.09, 9.947], [3.606, 9.562, 9.407], [2.933, 0.546, 9.352], [4.912, 3.31, 9.346], [9.723, 6.551, 11.446], [3.003, 5.303, 5.177], [2.064, 6.485, 7.341], [0.256, 10.292, 10.554], [6.308, 3.658, 12.635], [2.14, 3.206, 9.339], [4.342, 5.325, 12.308], [3.913, 1.186, 6.45], [9.001, 7.96, 11.056], [6.433, 3.885, 9.489], [4.48, 9.722, 11.903], [1.713, 5.682, 11.796], [9.46, 9.825, 6.231], [6.354, 5.201, 10.493], [7.665, 1.368, 8.063], [1.809, 9.397, 5.973], [8.087, 7.74, 9.746], [6.841, 5.403, 6.955], [6.835, 9.361, 7.982], [8.321, 8.633, 12.349], [0.59, 3.303, 9.846], [6.793, 7.977, 8.837], [0.389, 10.054, 5.448], [3.007, 0.001, 5.74], [4.382, 0.837, 11.995], [3.948, 2.685, 5.731], [3.486, 4.049, 9.026], [1.074, 7.456, 8.176], [0.328, 6.162, 5.41], [9.141, 1.09, 8.738], [9.542, 6.713, 6.288], [0.851, 0.136, 11.986], [3.537, 4.511, 7.504], [3.535, 1.306, 10.674], [5.947, 1.225, 11.868], [0.148, 4.845, 9.731], [3.166, 1.264, 7.895], [1.465, 8.93, 7.536], [0.48, 2.9, 11.394], [3.455, 7.578, 11.305], [2.218, 7.992, 5.211], [3.818, 6.05, 17.838], [7.02, 2.401, 11.883], [8.254, 5.712, 6.175], [4.839, 5.883, 15.61], [6.946, 0.243, 7.112], [3.669, 6.823, 16.364], [10.365, 8.424, 23.319], [3.361, 1.927, 21.75], [8.61, 4.331, 23.746], [8.614, 0.517, 22.231], [10.359, 1.929, 21.747], [5.112, 0.517, 22.234], [5.966, 9.361, 16.475], [6.711, 5.756, 17.952], [3.362, 7.175, 21.734], [1.613, 9.569, 23.751], [8.091, 4.903, 15.922], [8.616, 9.573, 23.752], [10.363, 4.648, 21.931], [6.864, 8.426, 23.323], [6.862, 9.902, 21.942], [1.615, 5.762, 22.214], [7.153, 0.58, 17.83], [1.555, 0.656, 20.088], [5.11, 9.572, 23.756], [8.54, 5.81, 19.953], [10.368, 7.175, 21.731], [3.364, 3.18, 23.332], [6.862, 3.184, 23.327], [8.611, 1.887, 23.703], [3.405, 2.11, 19.692], [10.361, 3.181, 23.329], [10.364, 9.902, 21.935], [7.141, -0.086, 15.073], [6.728, 6.051, 14.996], [8.49, 4.58, 18.17], [5.114, 1.885, 23.707], [8.56, 0.646, 20.044], [6.918, 7.107, 19.505], [1.613, 0.516, 22.229], [10.467, 2.192, 19.58], [1.534, 6.157, 20.039], [1.613, 7.126, 23.69], [10.233, 7.082, 19.594], [1.613, 4.325, 23.747], [10.553, 0.738, 15.872], [5.008, 0.629, 16.091], [9.852, 6.296, 17.746], [6.863, 4.648, 21.926], [8.616, 7.133, 23.685], [6.858, 1.928, 21.747], [3.365, 4.645, 21.933], [5.168, 4.32, 17.367], [8.614, 5.766, 22.212], [3.387, 3.702, 16.465], [5.114, 4.329, 23.748], [1.971, 1.308, 16.124], [3.363, 8.424, 23.322], [3.004, 8.668, 18.947], [8.77, 9.786, 18.459], [1.609, 1.882, 23.704], [8.585, 3.171, 19.704], [10.4, 0.761, 18.052], [9.184, 9.399, 16.501], [6.865, 7.178, 21.733], [3.409, 0.942, 18.174], [4.289, 8.311, 16.353], [5.159, 6.339, 20.142], [1.265, 9.46, 16.332], [10.743, 8.676, 18.563], [5.116, 7.132, 23.685], [6.753, 8.611, 18.191], [6.916, 1.859, 19.526], [3.363, 9.9, 21.938], [1.684, 3.183, 19.606], [5.212, 0.973, 20.164], [5.113, 5.764, 22.212], [3.312, 6.935, 19.611], [9.674, 7.425, 14.804], [3.781, 1.414, 13.389], [4.729, 3.48, 19.098], [10.763, 7.72, 16.39], [5.599, 3.169, 15.631], [9.922, -0.006, 14.139], [1.533, 3.896, 17.128], [1.921, 10.184, 18.172], [3.707, 1.895, 15.354], [0.57, 2.53, 14.371], [9.698, 4.151, 14.923], [7.006, 1.749, 16.067], [1.336, 0.327, 9.487], [6.928, 7.922, 15.336], [2.092, 6.75, 16.026], [6.934, 3.14, 17.808], [8.924, 1.961, 15.94], [8.529, 9.054, 14.297], [10.269, 8.79, 10.488], [10.297, 1.634, 12.726], [10.223, 3.584, 17.902], [8.599, 8.328, 19.851]]}, "run_times": ["melt and quench of 2 cells with the learned potential PET-MAD, 64 runs (166 atoms): 2,075 to 6,027 s each on 4 vCPUs (AMD EPYC, Intel Xeon).", "r²SCAN relaxation, 120 runs (166 atoms): 161 to 1,134 s each on 16 vCPUs (AMD EPYC, Intel Xeon).", "HSE06 single point, 3 runs (166 atoms): 475 to 554 s each on 16 vCPUs (AMD EPYC)."]}